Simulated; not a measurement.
{"formula": "Rb2H2Te", "space_group": "C2/c", "property": "spin–orbit splittings at the band edges", "method": {"name": "r²SCAN with spin–orbit coupling", "program": "dft", "known_error": "In our tests on 11 semiconductors with no atom heavier than tellurium, r²SCAN's split-off energies were typically 5% under the measured ones (in Carrier and Wei, arXiv:cond-mat/0403409), while its gaps are usually too narrow, and its spin splittings have had only one test against measurement (Sakano et al., arXiv:1205.3005)."}, "notes": ["The bands, and so the gap, were made self-consistent with spin–orbit coupling, with no atom moved.", "The crystal has an inversion, which with time reversal keeps every level twofold, so no band's spins are split.", "Coordinates of k are in the reciprocal axes of the conventional cell.", "The remaining notes are on the crystal's structure and ground state.", "The gap in r²SCAN+rVV10 is typically 20 to 30% too narrow, by our tests.", "With spin–orbit coupling a gap in r²SCAN+rVV10 is usually too narrow, so it needn't be nearer the real one than the gap without."], "structure": {"cell": {"a": 10.52, "b": 5.945, "c": 10.32, "beta": 110.76}, "sites": [["Rb", "8f", 0.1274, 0.2319, 0.1278], ["H", "8f", 0.2236, 0.294, 0.4835], ["Te", "4e", 0, 0.7278, 0.25]], "relaxed_in": "r²SCAN+rVV10", "starting_structure": "a calculated one from the Alexandria database"}, "values": {"r²SCAN_gap_without_the_coupling_eV": 3.59, "r²SCAN_gap_with_the_coupling_eV": 3.46, "valence_top_at": "zone-boundary point k = (1, 0, 0)", "conduction_bottom_at": "near k = (0.21, 0.19, 0.17)", "valence_spin_splitting_meV": 0, "valence_spin_splitting_coefficient_α_eV_Å": 0, "conduction_spin_splitting_meV": 0, "conduction_spin_splitting_coefficient_α_eV_Å": 0}, "ground_state": {"method": "r²SCAN+rVV10", "program": "dft", "energy_above_hull_meV_per_atom": 0, "magnetic_order": "none"}, "notes_on_the_results": {"notes": ["Without the coupling, neither edge is a threefold level that lies clear of the other bands, so no split-off energy is given."]}, "run_times": {"this_property": ["r²SCAN single point, 2 runs (10 atoms): 9 s (32 k-points) and 15 s (147 k-points) on 4 vCPUs (Intel Xeon).", "r²SCAN single point with band energies (10 atoms, 32 k-points, bands at 79 k-points): 5 s on 16 vCPUs (AMD EPYC).", "r²SCAN single point with band energies, 3 runs (10 atoms, 32 k-points): from 7 s to 15 s (both of those: bands at 15 k-points) on 4 vCPUs, summing to 32 s.", "r²SCAN+SOC single point with band energies (10 atoms, 32 k-points, with a search for the band edges over many further k-points): 11 s on 16 vCPUs (AMD EPYC).", "Together these used 8.0 vCPU-minutes."]}}